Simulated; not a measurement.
{"molecule": "InMe(CF3)", "what": "The cross section and rate for the ionisation of methyl(trifluoromethyl)indium by electrons, with its polarisability, in the gas", "formula": "C2H3F3In", "ligands": {"Me": "methyl", "CF3": "trifluoromethyl"}, "about": "Each species is calculated as one molecule in vacuum, in its lowest form found. Molecules are chosen to fill series, and some have never been made.", "series": ["The ions of MMe(CF3), in the gas", "The ions of InMeX, in the gas", "The ions of InMeₙ(CF3), in the gas", "The ions of InMe₂₋ₙ(CF3)ₙ, in the gas"], "method": {"structure": "The lowest form found of the neutral, a doublet, from starts that the learned potential OrbMol-v2 proposed. It was relaxed in ωB97X-D3(BJ), in PySCF.", "cross_section": "The binary-encounter-Bethe (BEB) model of Kim and Rudd (Phys. Rev. A 50, 3954), a formula with no fitted constant, on the binding and kinetic energies of Hartree–Fock orbitals from PySCF 2.15.1. Those are in def2-TZVP. The level with the largest share (99%) of the orbital that ωB97X-D3(BJ)'s ion lacks is moved to ωB97M-V's vertical ionisation energy, as is any that lies above that, and the others keep Hartree–Fock's energies, which are often too deep. The rates depend strongly on those levels, so they're rougher than the peak. It's the total over all the ions that a collision gives, but leaves out excitation followed by autoionisation. Orbitals of like energies are listed together. Atoms beyond Ne have that basis uncontracted, and SBKJC core potentials, after Huo and Kim (Chem. Phys. Lett. 319, 576). Ionisation from those cores is left out.", "on_G₀W₀'s_levels": "The same sum, on ωB97X-D3(BJ)'s orbitals in that basis, with their binding energies from PySCF's G₀W₀ (density-fitted, by analytic continuation), and with no level moved. Each estimates a band of the photoelectron spectrum, without spin–orbit coupling, though beyond about 20 eV a real band often breaks up into satellites. Levels that DFT puts deeper than 40 eV only keep DFT's energies, and are marked so. A level's make-up is Löwdin's, in the free atoms' orbitals. Each spin has levels of its own, which only roughly stand for the ion's multiplets.", "dipole_and_polarisability": "ωB97M-V without its VV10 term, in PySCF, with all electrons in x2c-TZVPPall and diffuse functions. The polarisability is the electronic part alone, from the dipole in small static fields."}, "checks_against_measurements": ["On 13 measured peak cross sections of main-group molecules (etchants, CO2 and halides of Si, Ga, Ge and Sn), BEB on Hartree–Fock's levels is off by a mean of 1.54 Å² (20.6%), and it misses the limits that were set beforehand (20% in values, 50% in their differences, and 85% of those with the right sign). Its mean signed error is -9.8%, and its largest is 3.71 Å². Its differences between related molecules are 38% off, and 10 of the 11 that are clearly not zero have the right sign. On those 13, BEB on G₀W₀'s levels is off by 22.7%, and misses the limits too. On 7 more (alcohols, oxides of nitrogen and C2H2), which are too few to judge, the two are off by 12.5% and 20.6%, or 16.1% and 19.5% with a rough value for SiMe4.", "The rates, and the cross sections away from the peak, aren't checked.", "On 240 measured photoelectron bands up to 20 eV, of 50 small closed-shell molecules with no metal (matched in order), G₀W₀ is off by a mean of 0.24 eV (1.6%) and at most 1.0 eV, which passes the limit of 3% that was set beforehand. On 58 measured first bands of closed shells, many with heavy atoms, G₀W₀ is off by a mean of 0.15 eV (1.3%) and at most 0.5 eV, which passes the limit of 3% that was set beforehand. Radicals' aren't checked.", "On 16 measured polarisabilities (of hydrides, halides, three metallocenes and OsO4), ωB97M-V is off by a mean of 0.31 Å³ (3.6%), which passes the limit of 6% that was set beforehand, as do its trends. It had no case like this one, so this counts as unchecked."], "vertical_ionisation_energy_eV": {"ωB97M-V": 7.87, "PBE0-D3(BJ)": 7.82, "r²SCAN-D4": 7.81, "B2GP-PLYP-D3(BJ)": 7.85, "CCSD(T)": 7.84}, "Hartree–Fock_orbitals_[binding_eV,kinetic_eV,electrons]": [[8.4, 25.1, 1, "moved to the ionisation energy"], [10.2, 41.7, 1], [11.4, 47.1, 1], [13.2, 40.8, 1], [14.3, 37.8, 1], [15.4, 26.2, 4], [16.9, 94.0, 2], [17.2, 90.7, 4], [18.5, 84.7, 4], [20.9, 65.9, 2], [21.2, 75.5, 4], [24.9, 48.5, 1], [25.2, 72.7, 2], [25.5, 47.5, 1], [28.5, 120.3, 10], [43.5, 105.6, 4], [45.9, 92.1, 2], [97.9, 89.6, 6], [145.2, 59.7, 2], [307.5, 436.1, 3], [311.6, 436.5, 1], [715.8, 1013.4, 6]], "BEB_cross_section_Å²": {"8 eV": 0.0171, "10 eV": 0.295, "12 eV": 0.665, "15 eV": 1.3, "20 eV": 2.93, "30 eV": 6.03, "50 eV": 9.39, "70 eV": 10.6, "100 eV": 10.9, "200 eV": 9.59, "500 eV": 6.18, "1000 eV": 3.91}, "its_peak": {"eV": 96, "Å²": 10.9}, "BEB_rate_coefficient_for_Maxwellian_electrons_m³_per_s": {"kT = 2 eV": {"value": 3.6e-16, "with_the_methods'_highest_and_lowest_ionisation_energies": [3.6e-16, 3.7e-16]}, "kT = 3 eV": {"value": 2.2e-15, "with_the_methods'_highest_and_lowest_ionisation_energies": [2.2e-15, 2.2e-15]}, "kT = 5 eV": {"value": 1.2e-14, "with_the_methods'_highest_and_lowest_ionisation_energies": [1.2e-14, 1.2e-14]}, "kT = 10 eV": {"value": 6.3e-14, "with_the_methods'_highest_and_lowest_ionisation_energies": [6.3e-14, 6.3e-14]}}, "on_G₀W₀'s_levels": {"G₀W₀_levels_[binding_eV,kinetic_eV,electrons,make-up]": [[8.0, 29.7, 1, "36% In 5p, 28% In 5s"], [9.7, 50.0, 1, "49% C 2p, 20% F 2p"], [10.4, 52.9, 1, "50% C 2p, 23% F 2p"], [12.6, 39.2, 1, "40% In 5s, 32% C 2p"], [13.3, 37.9, 1, "44% In 5s, 30% C 2p"], [14.4, 30.4, 3, "55% C 2p, 35% H 1s"], [14.5, 33.4, 1, "53% C 2p, 33% H 1s"], [14.5, 95.9, 2, "100% F 2p"], [15.0, 87.5, 4, "92% F 2p"], [16.1, 85.1, 4, "99% F 2p"], [18.3, 59.8, 2, "60% F 2p, 28% C 2p"], [19.2, 77.3, 4, "76% F 2p"], [22.2, 46.3, 2, "44% C 2s, 34% H 1s"], [22.4, 83.0, 2, "54% F 2p, 20% C 2s"], [24.9, 118.0, 10, "96% In 4d"], [37.1, 106.1, 4, "84% F 2s"], [39.6, 90.5, 2, "70% F 2s"], [85.5, 89.9, 6, "100% In 4p", "DFT's"], [128.6, 60.5, 2, "99% In 4s", "DFT's"], [279.5, 435.5, 2, "99% C 1s", "DFT's"], [285.2, 436.0, 2, "100% C 1s", "DFT's"], [674.1, 1012.8, 6, "100% F 1s", "DFT's"]], "BEB_cross_section_Å²": {"8 eV": 0.00123, "10 eV": 0.256, "12 eV": 0.659, "15 eV": 1.41, "20 eV": 3.55, "30 eV": 7.26, "50 eV": 11.0, "70 eV": 12.3, "100 eV": 12.6, "200 eV": 11.0, "500 eV": 7.04, "1000 eV": 4.44}, "its_peak": {"eV": 94, "Å²": 12.6}, "BEB_rate_coefficient_for_Maxwellian_electrons_m³_per_s": {"kT = 2 eV": 3.6e-16, "kT = 3 eV": 2.4e-15, "kT = 5 eV": 1.4e-14, "kT = 10 eV": 7.4e-14}, "agreement": "Its first level, at 7.99 eV, is 2% above ωB97M-V's vertical ionisation energy. Its peak is 15% above that on Hartree–Fock's levels, and its rate at kT = 3 eV is 8% above theirs."}, "in_ωB97M-V": {"dipole_moment_D": 3.36, "mean_polarisability_Å³": 11.2}, "atoms_in_ωB97X-D3(BJ)_Å": "In 0.000 0.000 0.000; C 1.114 1.543 -1.053; H 2.013 1.085 -1.472; H 0.525 2.001 -1.845; H 1.410 2.302 -0.325; F 1.488 -0.076 2.642; C 1.175 -0.977 1.667; F 0.568 -2.011 2.296; F 2.365 -1.462 1.211", "run_times": ["ωB97X-D3(BJ) relaxations of a neutral species, with its vibrations, and its single points in four functionals and with spin–orbit coupling, and its ions at that structure, its Hartree–Fock orbitals and its dipole in small fields, in PySCF (9 atoms): 598 s on 8 vCPUs (AMD EPYC).", "ωB97X-D3(BJ) single points of a neutral and its cation, with the neutral's Hartree–Fock orbitals and G0W0 levels, in PySCF (9 atoms): 63 s on 4 vCPUs (AMD EPYC)."]}